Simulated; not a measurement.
{"formula": "ScCo2", "space_group": "Fd-3m", "property": "core-level shift in X-ray photoemission", "of": {"line": "Sc 2p", "reference": "scandium, in space group 194"}, "method": {"name": "r²SCAN without spin–orbit coupling, with a core electron lifted to the Fermi level on one atom in a supercell of 48 atoms, and the valence electrons relaxed (ΔSCF). Our own script subtracts the reference crystal's result", "program": "VASP 6.6.1", "known_error": "Our only tests on magnets were ten lines of Fe, Co, Ni, NiO, Co₃Sn₂S₂, CuBi₂O₄ and VN (to which r²SCAN gives moments), of which divalent Cu's lay 1.5 eV below the measured one, and the others from 0.7 below to 0.4 above, while in ionic oxides without moments most lines were about 1 eV too high."}, "notes": ["A positive shift is a higher binding energy than the reference's. The initial-state part is from the level's depth in the ground state, and the screening part is positive where the hole is screened less well than in the reference. Satellites, vibrations and surfaces are left out.", "The level's depth is from the crystal's own cell, and the screening part from two runs of the supercell with the same settings, with the hole and without. There the hole's atom is a species of its own, and the others may have softer PAW files.", "The reference was calculated at its measured structure.", "The remaining notes are on the crystal's structure and ground state.", "r²SCAN can give a metal moments that are too large, or that the real one lacks, and can choose the wrong order."], "structure": {"origin_choice": 2, "cell": {"a": 6.897}, "sites": [["Sc", "8a", 0.125, 0.125, 0.125], ["Co", "16d", 0.5, 0.5, 0.5]], "relaxed_in": "r²SCAN", "starting_structure": "a measured one from the Crystallography Open Database"}, "values": {"binding_energy_from_the_fermi_level_eV": 398.26, "binding_energy_shift_eV": -0.04, "initial_state_part_eV": -0.37, "screening_part_eV": 0.33, "counted_from": "the Fermi level", "reference_counted_from": "the Fermi level"}, "ground_state": {"method": "r²SCAN", "program": "our DFT code", "energy_above_hull_meV_per_atom": 0, "magnetic_order": "ferromagnetic"}, "repeats": [{"of": "a core-hole calculation", "report": ["It gave no result. Sc has a moment here. Our DFT code would couple the hole's spin to that, whereas VASP averages over both spins, so the two wouldn't give the same quantity."]}], "notes_on_the_results": {"notes": ["The spins were started in the crystal's ferromagnetic order. The reference, scandium, is calculated with no moments allowed, so any shift includes what the moments themselves do. The calculated moment on Sc, if it is real, would split the line into a multiplet. That is left out, since the level is averaged over both spins, so a spectrum's tallest peak may lie elsewhere. The hole changes its atom's valence moment from 0.4 to 1.2 μB. A real line then has satellites, and this is the energy of its best screened part."]}, "run_times": {"this_property": ["VASP, r²SCAN ground state with its core levels, 2 runs: 26 s (2 atoms, 5,200 k-points) and 2.4 min (6 atoms, 10×10×10 k-mesh, spin-polarised) on 16 vCPUs (AMD EPYC).", "VASP, r²SCAN ΔSCF core-level binding energy from a ground state and a core-hole run, 2 runs: 11 min (36 atoms, 48 k-points) and 20 min (48 atoms, 4×4×4 k-mesh, spin-polarised) on 16 vCPUs.", "Together these used 9.0 vCPU-hours.", "Its runs, timed or not, include those on its reference."]}}